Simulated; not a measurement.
{"formula": "MnNbO3F", "space_group": "P2_1/m", "property": "magnetocrystalline anisotropy and orbital moments", "method": {"name": "r²SCAN with spin–orbit coupling, in the projected form, by second variation", "program": "dft", "known_error": "On insulators with first-row d³ or high-spin d⁵ ions in our tests, it missed the measured anisotropy by up to 0.35 meV per magnetic atom. On eight of those in the DFT code, second variation missed by up to 0.13 meV, which was half of that crystal's measured value, and gave the wrong sign for one with a tiny anisotropy. r²SCAN has no unique form for spins that can tilt. On 60 random magnets with small cells, in the DFT code but with older PAW data and coarser k-meshes, the spin–orbit part in its multicollinear form, which we trust less, differed from the projected form's by a median of 21%, and had the other sign for 6. In the projected form, second variation came within 10% of self-consistent runs for 56 of the 58 of those that had both."}, "notes": ["The anisotropy is for 0 K, and includes the dipolar energy.", "An element's sites are numbered as they come in the structure.", "The remaining notes are on the crystal's structure and ground state.", "In our tests on oxides of divalent Mn or Ni, the gap in r²SCAN with a U was mostly too narrow, by up to 1.8 eV.", "r²SCAN+U can choose the wrong magnetic order, or give one to a crystal that really has none."], "caution": "Some of these results are doubtful; see the notes after them.", "structure": {"cell": {"a": 6.529, "b": 3.695, "c": 6.894, "beta": 111.55}, "sites": [["Mn", "2e", 0.1476, 0.25, 0.2027], ["Nb", "2e", 0.3303, 0.25, 0.783], ["O", "2e", 0.0947, 0.25, 0.8808], ["O", "2e", 0.1954, 0.25, 0.5087], ["O", "2e", 0.5757, 0.25, 0.14], ["F", "2e", 0.6493, 0.25, 0.7556]], "relaxed_in": "r²SCAN+U (U = 1.7 eV on Mn)", "starting_structure": "a calculated one from the Open Quantum Materials Database"}, "values": {"anisotropy_constant_MJ_per_m3": 0.014, "anisotropy_energy_meV_per_magnetic_atom": 0.0066, "easy_axis": "b", "hard_axis": "[1 0 −0.40]", "direction_is_clear_of_the_known_error": false}, "ground_state": {"method": "r²SCAN+U", "program": "dft", "energy_above_hull_meV_per_atom": 35, "magnetic_order": "antiferromagnetic"}, "notes_on_the_results": {"notes": ["In the calculated order, spins are parallel out to 5.25 Å, and opposed in all of the Mn–Mn pairs at 5.45 Å and in none at 6.19 Å. The real crystal's pattern can be another.", "Spin–orbit coupling is added to the collinear state by second variation. In r²SCAN the spin moments within atomic spheres are Mn ±4.08, O1 ±0.04, F ±0.05 μB. This calculation leaves out the U, so its moments and gap differ from the ground state's. Without spin–orbit coupling, and on a rough k-mesh, the gap is about 2.2 eV.", "The easiest direction comes out as b. Spins along [0.72 −0.01 1] cost 0.0066 meV per magnetic atom more, and along [1 0 −0.40], the hardest, 0.1305. The barrier between the first two is K = 0.0136 MJ/m³. K is less than semilocal functionals usually miss by in an insulator, so which direction is easier isn't settled.", "In meV per magnetic atom, the energy along [0.72 −0.01 1] less that along b is made of −0.0254 from spin–orbit coupling in second variation and +0.0319 from the dipolar fields between the atoms (without a sample's shape). Half the change in each element's spin–orbit energy is Mn −0.0037, Nb −0.0239, O +0.0056, F −0.0039. That splits what two elements cause together equally between them, and would add up to the first part if second order were exact.", "Orbital moments projected on orthogonalised (Löwdin) atomic orbitals are all under 0.002 μB.", "The dipolar part is summed over the spin density of the run without spin–orbit coupling. It leaves out each atom's field on itself, taking an atom to be all the points that lie nearest to it. With touching spheres as the atoms, it would be +0.0373 meV per magnetic atom, in place of +0.0319.", "In its projected form, r²SCAN sees the spin density only along the direction that is being tested, so a tilt of the spins away from that direction has no exchange field.", "The finest k-mesh has 256 points, with a smearing of 0.05 eV. The directions are compared by their free energies at that smearing. The PAW data and the cutoff, of 627 eV, are the defaults of the DFT code.", "The remaining notes are on the crystal's structure and ground state.", "The crystal's relaxation began in space group P-1 with 12 atoms in the primitive cell, and ended within 0.03 Å of the higher symmetry of space group P2_1/m."]}, "run_times": {"this_property": ["r²SCAN single point (24 atoms, 32 k-points, spin-polarised): 38 s on 4 vCPUs (Intel Xeon).", "NumPy and SciPy, dipolar sum over the spin density: 18 s on 4 vCPUs (Intel Xeon).", "r²SCAN single point with force-theorem magnetic anisotropy, continued from the converged state, 2 runs (24 atoms, 32 k-points, spin-polarised): 2.5 min and 10 min (256-point k-mesh for the non-self-consistent bands) on 4 vCPUs (Intel Xeon).", "Together these used 54 vCPU-minutes."]}}